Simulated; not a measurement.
{"formula": "ZrO2", "space_group": "P4_2/nmc", "property": "point defect", "of": {"defect": "interstitial Cu"}, "method": {"name": "r²SCAN supercell at one k-point, searched from several starting structures in PBEsol, corrected for its size, and set against HSE06's band edges, with the energies of the states that are stable or nearly so from a larger supercell of 144 atoms", "program": "VASP 6.6.1, with our DFT code for the band edges and the permittivity, and pydefect 0.10.1 for the correction", "known_error": "Twenty-nine levels of Ti to Cu, nearly all in tetrahedral semiconductors, were 0.2 eV from measured ones on average, but both in gaps of over 3.5 eV were 0.8 too high; formation energies were 0.5 eV off for Schottky and Frenkel pairs, nearly all in halides, and a like calculation of neutral oxygen vacancies was 0.8 eV off; those tests had no larger supercell."}, "notes": ["Charges from +3 to −1 were calculated, in a supercell of 60 atoms whose images lie 9.6 Å apart. There, at one mean-value k-point, away from Γ, VASP relaxed twelve defect structures with PBEsol, and then, with r²SCAN, the best at each charge that the defect held. A relaxation stops, often at its first step in the second functional, once it is predicted to gain under 4 meV more in the first or 8 meV in the second, and that gain is counted. One that runs out of steps may have up to 50 meV left. The size correction (after Kumagai and Oba) uses a static permittivity of 18 to 75 by axis.", "Where Cu has a partly filled d or f shell, its levels are less sure, since r²SCAN misplaces such a shell.", "The remaining notes are on the crystal's structure and ground state.", "The gap in r²SCAN is typically 20 to 30% too narrow, by our tests."], "structure": {"origin_choice": 2, "cell": {"a": 3.601, "c": 5.228}, "sites": [["Zr", "2a", 0.75, 0.25, 0.75], ["O", "4d", 0.25, 0.25, 0.0532]], "relaxed_in": "r²SCAN", "starting_structure": "a calculated one from the Materials Project"}, "values": {"host_band_gap_eV": 5.71, "stable_charges": [3, 2, 1, -1], "further_charges_may_be_stable": true, "transition_levels": [{"charges": "+3/+2", "above_valence_band_eV": 1.46, "below_conduction_band_eV": 4.25}, {"charges": "+2/+1", "above_valence_band_eV": 2.23, "below_conduction_band_eV": 3.47}, {"charges": "+1/-1", "above_valence_band_eV": 5.02, "below_conduction_band_eV": 0.68}], "formation_energy_with_fermi_level_at_valence_band_top_eV": {"+3": -3.66, "+2": -2.21, "+1": 0.03, "0": 5.43, "-1": 10.07}, "formation_energy_with_fermi_level_in_mid_gap_eV": 2.88, "growth_for_these_energies": {"favours_the_defect": "most", "chemical_potentials_from_elements_at_0_K_eV": {"Cu": 0.0}, "in_equilibrium_with": ["elemental Cu"]}, "unpaired_electrons": {"+3": 0, "+2": 1, "+1": 0, "-1": 0}, "capture_of_a_carrier": {"charge_before": 2, "captures": "electron", "zero_phonon_line_eV": 3.47, "relaxation_energy_eV": 1.33, "mean_phonon_energy_meV": 51, "huang_rhys_factor": 26.3, "classical_barrier_to_nonradiative_capture_eV": 0.86, "emission_peak_if_radiative_eV": 2.14, "emission_width_at_300_K_eV": 0.71}}, "ground_state": {"method": "r²SCAN", "program": "our DFT code", "energy_above_hull_meV_per_atom": 27, "magnetic_order": "none"}, "notes_on_the_results": {"notes": ["Aligned by the mean electrostatic potential, HSE06's valence-band top lies 0.73 eV below r²SCAN's, and its conduction-band bottom 0.39 eV above r²SCAN's, whose gap is 4.59 eV with the supercell's settings. Unless it is said below, a deep level stays put while those edges move, so its depth changes by that edge's shift.", "With r²SCAN, VASP also relaxed the states that are stable or nearly so in a larger supercell, of 144 atoms whose images lie 12.7 Å apart, and corrected them likewise. That changed their energies by −0.37 eV at +3, −0.23 eV at +2, −0.06 eV at +1, −0.04 eV at 0 and −0.08 eV at −1. The results include those changes, while the structures, the relaxation that follows a capture and any other state's energy are the first cell's. Counting from the valence-band top, the first cell alone gave (+3/+2) at 1.32 eV; (+2/+1) at 2.06 eV; (+1/−1) at 5.03 eV. A still larger cell might move (+3/+2) and (+2/+1) by up to as much again, either way.", "The level (+1/−1) takes more than one electron at once (negative U), and there the charge 0 lies 0.38 eV higher.", "At a charge of +1, it has 8 O at 2.07 to 2.44 Å. At a charge of +2, with one unpaired electron and 54% of the atoms' spin on one Cu, it has 6 O at 1.96 to 2.32 Å. At a charge of +3, it has 4 O at 1.83 to 1.88 Å. At a charge of −1, it has 4 O at 2.03 to 2.43 Å.", "At a charge of +2 the defect can capture an electron from the conduction-band bottom, which frees 3.47 eV. The atoms then move, by 5.5 amu^½ Å in mass-weighted distance, and give 1.33 eV to phonons, so the emission peaks at 2.14 eV. Of that relaxation, 0.39 eV is the correction for the cell's size, mostly for the ions' polarisation beyond it. The motion and its forces are only those within the cell. By the forces that set off that motion, the phonons' mean energy is 51 meV, and so the Huang–Rhys factor is 26. That makes the band 0.61 eV wide at half its height in the cold, and 0.71 eV at 300 K. The two states' parabolas cross 0.86 eV up, which is the classical barrier to capture without light. Any error in HSE06's gap passes into these energies. Stiff modes rule the phonons' mean energy, so the Huang–Rhys factor is a lower bound. This isn't the light of a transition within Cu's own d or f shells, which wasn't calculated. In our tests in GaN, this method's emission peaks were 0.15 to 0.9 eV too low.", "With the Fermi level less than 1.22 eV above the valence-band top its energy is below zero, so it would form until it had pushed the Fermi level back.", "No charge more positive than +3 was calculated, though it may reach one, so a level may be missing, and the formation energy too high. Each charge's spin was chosen at a k-point that splits degenerate levels, and in PBEsol unless another came close there, so a higher one may be the true one. Only its likeliest places were calculated, so a lower one may have been missed. Only the nearest neighbours are listed, so longer bonds may be left out. HSE06 often makes so wide a gap too narrow, by a few tenths of an eV or, in the widest, by over 2 eV, so levels may lie further from one edge or both than is given, and one just inside the true gap may be missed. The edges' error also passes into the formation energies of charged states, and of those with a shallow or localised carrier.", "The functionals r²SCAN, HSE06 and DD-RSH-CAM agree that this defect can turn positive (a donor level) or negative (an acceptor level), and that it is stable at a charge of +3, +2, +1 and −1. A level counts here however deep it is, and needn't dope the crystal. Further charges may be stable in each. Of the levels that can be compared, (+2/+1) differs most: r²SCAN, HSE06 and DD-RSH-CAM put it 39%, 40% and 54% of the way up their gaps, and differ by 15% of the gap. These results aren't independent: each hybrid starts from r²SCAN's structures and spins and tries no other charge, and r²SCAN takes HSE06's band edges.", "Across a series of dopants between the atoms in this crystal, r²SCAN, HSE06 and DD-RSH-CAM mostly agree on the trend of the levels that all three give as values. Among 11 dopants, 33 pairs of those levels have the same charges and lie at least 5% of the gap apart in some functional, and all three put 28 of these pairs in the same order. That leaves out any level that one of them doesn't settle, on which they may agree less. On whether a dopant can turn positive, negative, both or neither anywhere in the gap, they agree for 10 of the 11 whose stable charges all three give.", "The remaining notes are on the crystal's structure and ground state.", "The crystal lies 27 meV per atom above another structure of this formula, a measured one (COD 2300296) in space group P2_1/c."]}, "run_times": {"this_property": ["Our DFT code, r²SCAN single point (6 atoms, 150 k-points): 6 s on 4 vCPUs (Intel Xeon).", "Our DFT code, HSE06 single point with band energies (6 atoms, 72 k-points, bands at 4 k-points): 11 s on 16 vCPUs (AMD EPYC).", "Our DFT code, r²SCAN single point with band energies (6 atoms, 256 k-points, bands at 4 k-points): 9 s on 4 vCPUs (Intel Xeon).", "Our DFT code, r²SCAN DFPT Γ-point phonons, permittivity and Born charges with their ground state (6 atoms, 150 k-points, further k-points of its own for the field's response): 19 s on 4 vCPUs (AMD EPYC).", "pydefect, finite-size charge corrections, 20 runs: 2 to 3 s each on 4 vCPUs, summing to 47 s.", "Its runs, timed or not, include those on the perfect crystal, and any on an element, but not those behind its hull of competing phases."]}}